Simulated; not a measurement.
{"formula": "CsScGeCl6", "space_group": "P312", "property": "orbital make-up of the electronic states", "method": {"name": "r²SCAN+rVV10, with Löwdin's projections of the states", "program": "our DFT code", "known_error": "In our tests on 61 crystals, our DFT code and VASP agreed within 0.05 eV on a centre and 1 point on a share nine times in ten, but another choice of orbitals often changes a share by 10 to 60% of itself, and typically moves a centre by 0.1 eV, or by 0.3 for an early metal's d and 0.7 for a metal's p."}, "notes": ["Our DFT code projects the states on free atoms' orbitals, made orthogonal by Löwdin's method, and our own script averages over energy, so counts and shares are approximate.", "A shell's centre is the mean energy of the middle 80% of its filled states, over all its element's atoms, and its marks are the means around their 10% and 90% points. Its count includes its share of the bonds, so a formally empty shell has one too.", "Energies are from the valence-band top, and states are counted down to −17 eV. A shell may have gaps between its marks, so its centre is a mean and needn't be a level. Weight in a distant band can pull a mark far out, and the centre too.", "The shares of the highest filled and the lowest empty state are means over any states that are degenerate with them. Those within 0.3 eV can differ, since a flatter band nearby can outweigh that state.", "The rest of the states lies in shells that aren't named, such as most elements' outer s, or in no orbital, as between the atoms. Most metals' empty p shells aren't projected on, so their neighbours' counts and shares take in part of that weight.", "The empty d shell of Cs isn't projected on, so the other atoms' shares take in part of that weight.", "The d shell of Sc is wide enough to take in part of the neighbours' states, so its weight in the filled states can be too high.", "These states are calculated without spin–orbit coupling, which would split Cs 5p.", "The remaining notes are on the crystal's structure and ground state.", "The gap of a halide in r²SCAN+rVV10 is typically 25 to 35% too narrow, by our tests."], "values": {"filled_shells": {"Cs 5p": {"electrons_per_atom": 6.0, "centre_eV": -6.89, "lower_mark_eV": -7.0, "upper_mark_eV": -6.6}, "Sc 3d": {"electrons_per_atom": 1.5, "centre_eV": null, "lower_mark_eV": null, "upper_mark_eV": -1.6}, "Ge 4s": {"electrons_per_atom": 2.0, "centre_eV": -5.3, "lower_mark_eV": -8.9, "upper_mark_eV": 0.0}, "Ge 4p": {"electrons_per_atom": 1.5, "centre_eV": null, "lower_mark_eV": null, "upper_mark_eV": -2.6}, "Cl 3p": {"electrons_per_atom": 5.5, "centre_eV": -2.37, "lower_mark_eV": -3.7, "upper_mark_eV": -1.3}}, "shares_within_0.3_eV_of_the_valence_band_top_percent": {"Cl 3p": 66, "Ge 4s": 28, "Sc 3d": 4, "the rest": 2}, "shares_within_0.3_eV_of_the_conduction_band_bottom_percent": {"Sc 3d": 86, "Cl 3p": 8, "Ge 4p": 3, "the rest": 3}, "shares_of_the_highest_filled_state_percent": {"Cl 3p": 67, "Ge 4s": 28, "Sc 3d": 3, "the rest": 2}, "shares_of_the_lowest_empty_state_percent": {"Sc 3d": 85, "Cl 3p": 6, "Ge 4p": 5, "the rest": 4}}, "structure": {"cell": {"a": 6.695, "c": 7.641}, "sites": [["Cs", "1a", 0, 0, 0], ["Sc", "1d", "1/3", "2/3", 0.5], ["Ge", "1f", "2/3", "1/3", 0.5], ["Cl", "6l", 0.0175, 0.3779, 0.3103]], "relaxed_in": "r²SCAN+rVV10", "starting_structure": "a calculated one from the Alexandria database"}, "ground_state": {"method": "r²SCAN+rVV10", "program": "our DFT code", "energy_above_hull_meV_per_atom": 55, "magnetic_order": "none"}, "notes_on_the_results": {"notes": ["Part of Sc 3d lies far down, among the s bands, which pull its lower mark down to −11.7 eV, and can pull its centre too, which comes out at −3.38 eV, so neither is given as a value.", "Part of Ge 4p lies far down, among the s bands, which pull its lower mark down to −14.6 eV, and can pull its centre too, which comes out at −5.09 eV, so neither is given as a value.", "The highest energy at which Cs 5p holds most of the states is −6.71 eV, and the next band begins 2.90 eV above that."]}, "run_times": {"this_property": ["Our DFT code, r²SCAN+rVV10 single point with density of states (9 atoms, 100 k-points, 800-point k-mesh for the density of states): 13 s on 16 vCPUs (AMD EPYC)."]}}